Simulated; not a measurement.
{"formula": "C13H11NNiO6", "space_group": "P-1", "property": "orbital make-up of the electronic states", "method": {"name": "r²SCAN+rVV10, with Löwdin's projections of the states", "program": "our DFT code", "known_error": "In our tests on 61 crystals, our DFT code and VASP agreed within 0.05 eV on a centre and 1 point on a share nine times in ten, but another choice of orbitals often changes a share by 10 to 60% of itself, and typically moves a centre by 0.1 eV, or by 0.3 for an early metal's d and 0.7 for a metal's p."}, "notes": ["Our DFT code projects the states on free atoms' orbitals, made orthogonal by Löwdin's method, and our own script averages over energy, so counts and shares are approximate.", "A shell's centre is the mean energy of the middle 80% of its filled states, over all its element's atoms, and its marks are the means around their 10% and 90% points. Its count includes its share of the bonds, so a formally empty shell has one too.", "Energies are from the valence-band top, and states are counted down to −12 eV. A shell may have gaps between its marks, so its centre is a mean and needn't be a level. Weight in a distant band can pull a mark far out, and the centre too.", "The shares of the highest filled and the lowest empty state are means over any states that are degenerate with them. Those within 0.3 eV can differ, since a flatter band nearby can outweigh that state.", "The rest of the states lies in shells that aren't named, such as most elements' outer s, or in no orbital, as between the atoms. Most metals' empty p shells aren't projected on, so their neighbours' counts and shares take in part of that weight.", "The remaining notes are on the crystal's structure and ground state.", "Without a U, the gap in r²SCAN+rVV10 of a compound with moments on an open d shell can be several times too narrow.", "r²SCAN+rVV10 can choose the wrong magnetic order, or give one to a crystal that really has none."], "caution": "Some of these results are doubtful; see the notes after them.", "values": {"filled_shells": {"N 2p": {"electrons_per_atom": 3.5, "centre_eV": -4.94, "lower_mark_eV": -10.0, "upper_mark_eV": -1.9}, "H 1s": {"electrons_per_atom": 0.6, "centre_eV": -6.71, "lower_mark_eV": -10.1, "upper_mark_eV": -3.6}, "Ni 3d": {"electrons_per_atom": 8.2, "centre_eV": -1.17, "lower_mark_eV": -4.2, "upper_mark_eV": -0.1}, "C 2p": {"electrons_per_atom": 2.6, "centre_eV": -5.41, "lower_mark_eV": -10.2, "upper_mark_eV": -1.6}, "O 2p": {"electrons_per_atom": 4.8, "centre_eV": -4.16, "lower_mark_eV": -8.2, "upper_mark_eV": -1.2}}, "shares_within_0.3_eV_of_the_valence_band_top_percent": {"Ni 3d": 62, "O 2p": 25, "C 2p": 5, "N 2p": 4, "H 1s": 1, "the rest": 3}, "shares_within_0.3_eV_of_the_conduction_band_bottom_percent": {"C 2p": 72, "O 2p": 17, "Ni 3d": 4, "N 2p": 2, "H 1s": 1, "the rest": 4}, "shares_of_the_highest_filled_state_percent": {"Ni 3d": 48, "O 2p": 31, "N 2p": 8, "C 2p": 8, "H 1s": 1, "the rest": 5}, "shares_of_the_lowest_empty_state_percent": {"C 2p": 69, "O 2p": 15, "Ni 3d": 7, "N 2p": 4, "H 1s": 1, "the rest": 4}}, "structure": {"cell": {"a": 6.955, "b": 9.358, "c": 10.19, "alpha": 111.49, "beta": 101.48, "gamma": 95.69}, "sites": [["N", "2i", 0.0016, 0.1838, 0.4177], ["H", "2i", 0.0716, 0.5538, 0.7683], ["H", "2i", 0.0812, 0.4015, 0.964], ["H", "2i", 0.153, 0.822, 0.295], ["H", "2i", 0.2358, 0.9101, 0.9687], ["H", "2i", 0.2664, 0.5684, 0.4039], ["H", "2i", 0.2599, 0.6719, 0.0256], ["H", "2i", 0.2996, 0.8112, 0.6255], ["H", "2i", 0.302, 0.188, 0.4823], ["H", "2i", 0.3112, 0.9131, 0.2486], ["H", "2i", 0.3655, 0.9664, 0.8755], ["H", "2i", 0.4595, 0.6485, 0.7192], ["Ni", "2i", 0.0153, 0.9852, 0.7824], ["C", "2i", 0.0509, 0.4483, 0.671], ["C", "2i", 0.1366, 0.6191, 0.4249], ["C", "2i", 0.1559, 0.7528, 0.549], ["C", "2i", 0.1655, 0.2134, 0.0972], ["C", "2i", 0.1803, 0.2458, 0.5121], ["C", "2i", 0.2121, 0.3757, 0.6424], ["C", "2i", 0.2201, 0.4518, 0.0474], ["C", "2i", 0.2957, 0.3632, 0.1221], ["C", "2i", 0.3206, 0.6006, 0.0808], ["C", "2i", 0.39, 0.182, 0.7991], ["C", "2i", 0.4111, 0.4318, 0.7469], ["C", "2i", 0.4808, 0.4214, 0.2238], ["C", "2i", 0.4949, 0.339, 0.8167], ["O", "2i", 0.0206, 0.1562, 0.9848], ["O", "2i", 0.2024, 0.1598, 0.1947], ["O", "2i", 0.2024, 0.1515, 0.7607], ["O", "2i", 0.2105, 0.9255, 0.3068], ["O", "2i", 0.2449, 0.8974, 0.8714], ["O", "2i", 0.4995, 0.0924, 0.8302]], "relaxed_in": "r²SCAN+rVV10", "starting_structure": "a measured one from the Crystallography Open Database"}, "ground_state": {"method": "r²SCAN+rVV10", "program": "our DFT code", "energy_above_hull_meV_per_atom": 163, "magnetic_order": "antiferromagnetic"}, "notes_on_the_results": {"notes": ["What a shell has below the lowest energy that is counted, as in the 2s bands of N, O and F, is left out, so its count can be short. That limit may run through a band here, so the marks and centres of H 1s and C 2p may depend on it.", "The remaining notes are on the crystal's structure and ground state.", "Its volume ends 5% smaller than in the measured structure from which it began. The calculation leaves out thermal and zero-point expansion."]}, "run_times": {"this_property": ["Our DFT code, r²SCAN+rVV10 single point with density of states (64 atoms, 36 k-points, 378-point k-mesh for the density of states, spin-polarised): 14 min on 16 vCPUs (AMD EPYC)."]}}